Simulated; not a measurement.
{"fragment": "CC(O)O", "formula": "C2O2", "face": "Ru(0001)", "about": "Part of a network of reactions for the thermal atomic layer deposition of Ru on itself. The slab was cut from the crystal at rev-vdW-DF2's lattice (a = 2.711, c = 4.276 Å), and is 6.4 Å thick, with its lowest 50% of atoms held. In rev-vdW-DF2's tests of this slab with Cl, CO and an adatom, a finer k-mesh than the energies' moved an energy of adsorption by up to 0.01 eV (0.5%), a wider cell (where the site was the same) by 0.01 eV (0.6%), and more held layers by 0.07 eV (3.3%), where the percentages are of those energies' mean size.", "method": "Plane-wave PAW DFT. rev-vdW-DF2 made the structures and vibrations, from starts that learned potentials proposed, and r²SCAN+rVV10, optB88-vdW and RPBE are single points on those structures. optB88-vdW is close kin to rev-vdW-DF2, so their agreement shows little, and RPBE has no dispersion, so it binds large fragments too weakly. A star marks what is adsorbed. Each fragment is alone in its cell on a clean face, where a film that grows is crowded and rough. Energies are electronic, with no zero-point energy unless they say so. The slab is Ru64, with its lowest 32 atoms held, in a cell of 1.02 nm² by 22.5 Å, with a dipole correction. Its k-mesh is 2×2 shifted for structures and 3×3 shifted for energies, which are extrapolated from a Gaussian smearing of 0.2 eV. Each energy had a search for lower electronic states. rev-vdW-DF2's also tested for a magnet, and the other methods have spin only where it found one. Free molecules and solids were relaxed in rev-vdW-DF2 too, in cells and meshes of their own, and each method has one cutoff for them and the slab. Atoms count as bonded within 1.22 times the sum of their covalent radii plus 0.1 Å, and hollows of different stacking aren't told apart. Wavenumbers are with the slab held still, so by the reduced mass the stretch of a bond to one of its atoms is too low, by up to about half where that atom is much the lighter.", "search": "The learned potential PET-MAD relaxed 112 starts, which were made by docking it at random sites. It then tried 64 changes to the lowest. Another learned potential relaxed 144 more starts. DFT relaxed 4 of the proposed structures.", "known_errors": ["Against 9 binding energies of H, O and small molecules on Ru, Rh and Ir, derived from measurements, the mean absolute error was 0.33 eV (29% of the mean size) in rev-vdW-DF2, 0.49 (43%) in r²SCAN+rVV10, 0.33 (29%) in optB88-vdW and 0.29 (25%) in RPBE. In rev-vdW-DF2, all of them were too strong. RPBE's error is mostly that of NH₃ and two alkanes, which it binds too weakly or not at all. In rev-vdW-DF2, 7 differences between them of over 0.2 eV (0.61 on average) were 25% off, and 100% had the right sign. So rev-vdW-DF2 missed our pass mark (0.2 eV and 25%, with differences under 50% off and 85% right in sign). Trends between faces are barely tested. No measured case had a halogen, a precursor or a large ligand, or was on Mo or a compound.", "No measured case had B, Si, P, a bare cluster or a C–C scission, and the error in an energy of formation grows with each atom.", "A random 75 early fragments were searched again, about three times as hard and from another seed. In rev-vdW-DF2 that found a state over 0.1 eV lower (3% of a mean formation energy) in 6 of them, by at most 0.8 eV. The larger ones among them had had about 50 to 65 starts on PET-MAD, where later ones have 112."], "first_starts_that_became_something_else_on_PET-MAD": {"2 CO*": 1}, "formation_energy_eV": {"reaction": "2 CH4(g) + 2 H2O(g) → CC(O)O* + 6 H2(g)", "rev-vdW-DF2": 2.92, "r²SCAN+rVV10": 3.22, "optB88-vdW": 2.86, "RPBE": 3.89, "range": "1.03 eV, 32% of their mean size (0.36 eV without RPBE)", "signs": "agree"}, "in_rev-vdW-DF2": {"bonded": "C to 3 Ru; O to 1 Ru", "bonds_to_the_slab_Å": {"C1–Ru(s)": [1.98, 1.98, 2.1], "O3–Ru(s)": [2.09]}, "own_bonds_Å": {"C1–C2": 1.52, "C2–O3": 1.34, "C2–O4": 1.21}, "bader_charge_e": -1.01, "bader_charges_e": {"C1": -0.55, "C2": 1.61, "O3": -0.99, "O4": -1.08}, "work_function_eV": {"clean": 5.3, "with_it": 6.22}, "d_band_centre_of_the_bonded_atoms_when_clean_eV": -1.46, "largest_move_of_a_slab_atom_Å": 0.13, "wavenumbers_cm-1": "59 105 134 282 341 459 541 677 712 915 1021 1714", "poses_and_their_eV_above_it_on_the_structures_mesh": [["C to 3 Ru; O to 1 Ru", 0.0], ["C to 3 Ru; O to 2 Ru", 0.0], ["C to 3 Ru; O to 2 Ru", 0.02], ["C to 3 Ru; C to 1 Ru; O to 1 Ru; O to 2 Ru", 0.23]], "structure_Å": "C1 0.00 0.00 1.20; C2 0.00 0.75 2.52; O3 -0.01 2.04 2.15; O4 0.00 0.31 3.64; Ru(s) 0.00 1.77 0.08; Ru(s) 1.44 -0.72 0.06; Ru(s) -1.45 -0.72 0.07"}, "run_times": ["a search for a fragment's poses with the learned potential PET-MAD (68 atoms): 413 s on 16 vCPUs (AMD EPYC).", "relaxations with a learned potential, and not DFT (68 atoms): 16 s on one shared H100.", "rev-vdW-DF2 relaxation of a slab, 5 runs (64 to 68 atoms): 29 to 120 s each on 16 vCPUs (AMD EPYC, Intel Xeon).", "rev-vdW-DF2 single point on a slab, with a search for lower electronic states, 4 runs (64 to 68 atoms): 16 to 548 s each on 16 vCPUs (AMD EPYC, Intel Xeon).", "r²SCAN+rVV10 single point on a slab, with a search for lower electronic states, 2 runs (64 to 68 atoms): 130 to 303 s each on 16 vCPUs (AMD EPYC, Intel Xeon).", "optB88-vdW single point on a slab, with a search for lower electronic states, 2 runs (64 to 68 atoms): 32 to 79 s each on 16 vCPUs (AMD EPYC, Intel Xeon).", "RPBE single point on a slab, with a search for lower electronic states, 2 runs (64 to 68 atoms): 24 to 47 s each on 16 vCPUs (AMD EPYC).", "rev-vdW-DF2 force constants of an adsorbate by finite differences in the DFT code (68 atoms): 501 s on 16 vCPUs (Intel Xeon)."]}